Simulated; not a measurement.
{"formula": "Nb12AlSn3", "space_group": "Pmmm", "property": "electric field gradients and quadrupole couplings", "method": {"name": "r²SCAN", "program": "dft", "known_error": "In our tests on 74 crystals, 83 quadrupole couplings of various elements lay typically 10% from the measured ones, and within 25% four times in five, though small ones can be far off."}, "notes": ["The gradients are for atoms at rest. Vzz is the tensor's principal value of largest size. A coupling is the size of eQVzz/h, for the isotope's tabulated quadrupole moment Q (Stone, IAEA, INDC(NDS)-0833, 2021). A site's number counts its element's sites in the structure's order.", "Spin–orbit coupling is left out, which can move the gradients at and beside Sn. In our tests it moved some heavy elements' by next to nothing, and Bi's in Bi₂Se₃ by over half."], "caution": "Some of these results are doubtful; see the notes after them.", "structure": {"cell": {"a": 5.266, "b": 5.277, "c": 10.566}, "sites": [["Nb", "2i", 0.2625, 0, 0], ["Nb", "2j", 0.246, 0, 0.5], ["Nb", "2r", 0, 0.5, 0.1199], ["Nb", "2r", 0, 0.5, 0.3737], ["Nb", "4v", 0.5, 0.2562, 0.2431], ["Al", "1f", 0.5, 0.5, 0], ["Sn", "1h", 0.5, 0.5, 0.5], ["Sn", "2q", 0, 0, 0.2495]], "relaxed_in": "r²SCAN", "starting_structure": "a calculated one from the Alexandria database"}, "values": {"sites": {"Nb1": {"Vzz_1e21_V_per_m2": 10.8, "asymmetry": 0.29, "isotope": "93Nb", "quadrupole_coupling_size_MHz": 83.2, "highest_NQR_line_MHz": 13.8}, "Nb2": {"Vzz_1e21_V_per_m2": 7.73, "asymmetry": 0.37, "isotope": "93Nb", "quadrupole_coupling_size_MHz": 59.8, "highest_NQR_line_MHz": 9.86}, "Nb3": {"Vzz_1e21_V_per_m2": 12.1, "asymmetry": 0.47, "isotope": "93Nb", "quadrupole_coupling_size_MHz": 93.7, "highest_NQR_line_MHz": 15.3}, "Nb4": {"Vzz_1e21_V_per_m2": 3.37, "asymmetry": 0.23, "isotope": "93Nb", "quadrupole_coupling_size_MHz": 26.1, "highest_NQR_line_MHz": 4.33}, "Nb5": {"Vzz_1e21_V_per_m2": 7.97, "asymmetry": 0.29, "isotope": "93Nb", "quadrupole_coupling_size_MHz": 61.7, "highest_NQR_line_MHz": 10.2}, "Al": {"Vzz_1e21_V_per_m2": -0.43, "asymmetry": 0.03, "Vzz_axis": "along c", "isotope": "27Al", "quadrupole_coupling_size_MHz": 1.53, "highest_NQR_line_MHz": 0.46}, "Sn1": {"Vzz_1e21_V_per_m2": 2.95, "asymmetry": 0.44}, "Sn2": {"Vzz_1e21_V_per_m2": 0.27, "asymmetry": 0.87}}}, "ground_state": {"method": "r²SCAN", "program": "dft", "energy_above_hull_meV_per_atom": 11, "magnetic_order": "none"}, "notes_on_the_results": {"notes": ["By Löwdin's projections, Al's p orbital along the axis of Vzz holds 0.82 electrons, and the two across it 0.81 each on average. These counts move charge from anions to cations, so they compare only between sites with like neighbours, and to about 0.03 electron. In our tests an imbalance of under 0.2 electron followed the gradient poorly.", "At Nb1, Nb2, Nb3, Nb4, Nb5, Sn1 and Sn2, a coarser mesh of k-points may change the gradient by up to a quarter, or by 0.04 × 10²¹ V/m² where it is small.", "Where the asymmetry is near 1, Vzz's sign and axis say little."]}, "run_times": {"this_property": ["r²SCAN single point with electric field gradients, 2 runs (16 atoms): 15 s (294 k-points) and 21 s (648 k-points) on 16 vCPUs (AMD EPYC).", "r²SCAN single point (16 atoms, 294 k-points): 19 s on 16 vCPUs (AMD EPYC).", "Together these used 15 vCPU-minutes."]}}